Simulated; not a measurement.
{"formula": "ScPd2Cu", "space_group": "Fm-3m", "property": "relaxed structure and formation energy", "method": {"name": "r²SCAN", "program": "dft", "known_error": "On alloys and other crystals with few anions or none in our tests, it missed measured formation enthalpies by 0.05 eV per atom and volumes by 1.5% on average. Its competing phases and elements may have used any of our builds. Put on one zero, their energies agreed within 0.13 meV per atom in nine of ten, but about one magnetic run in fifty ended in another state."}, "notes": ["A learned potential took the relaxation's first steps, and DFT finished it. No distortion of lower symmetry was looked for, except any that an order of spins or orbitals brings, so the crystal may be unstable against one.", "The hull is built from a list of measured and predicted phases of these elements, in the same method. Most of those were relaxed by a learned potential and then loosely by DFT, which in a few left the potential's cell as it was.", "In our tests the cohesive energies of 22 transition metals missed by 0.4 eV per atom on average, and a compound carries its elements' errors in proportion.", "The states at the Fermi level are averaged over about 0.1 eV.", "The formation energy is relative to hcp Sc (ferromagnetic in r²SCAN, unlike the real metal; the moments lower that metal by about 40 meV per Sc atom), fcc Pd (ferromagnetic in r²SCAN, unlike the real metal; the moments lower that metal by about 10 meV per Pd atom) and fcc Cu.", "The relaxed crystal is itself among the listed phases, one from the Materials Project."], "values": {"formation_energy_eV_per_atom": -0.64, "energy_above_hull_meV_per_atom": 78, "cohesive_energy_eV_per_atom": 4.67, "band_gap_eV": 0.0, "states_at_fermi_level_per_eV_per_atom": 0.59, "unenhanced_sommerfeld_coefficient_mJ_per_K2_per_mol_of_atoms": 1.4, "density_g_per_cm3": 8.75, "volume_Å3_per_atom": 15.25, "magnetic_order": "none", "dimensions_of_bonding": 3, "is_polar": false, "nearest_neighbours_Å": {"Pd–Cu": 2.71, "Sc–Pd": 2.71}, "neighbours": {"Sc": "8 Pd at 2.71 Å and 6 Cu at 3.12 Å", "Pd": "4 Cu at 2.71 Å, 4 Sc at 2.71 Å and 6 Pd at 3.12 Å", "Cu": "8 Pd at 2.71 Å and 6 Sc at 3.12 Å"}, "lowest_mixture_of_other_formulas": [{"formula": "Sc2Pd5Cu", "space_group": "Pbam", "share_of_atoms": 0.667, "formation_energy_eV_per_atom": -0.832, "structure_is_by_analogy": true}, {"formula": "ScPdCu4", "space_group": "F-43m", "share_of_atoms": 0.25, "formation_energy_eV_per_atom": -0.35, "structure_is_from": "OQMD"}, {"formula": "ScPd", "space_group": "Pm-3m", "share_of_atoms": 0.083, "formation_energy_eV_per_atom": -0.908, "structure_is_from": "the Materials Project"}], "energy_above_that_mixture_meV_per_atom": 78}, "structure": {"cell": {"a": 6.248}, "sites": [["Sc", "4a", 0, 0, 0], ["Pd", "8c", 0.25, 0.25, 0.25], ["Cu", "4b", 0.5, 0.5, 0.5]], "relaxed_in": "r²SCAN", "before_relaxation": {"source": "a calculated one from the Materials Project", "space_group": "Fm-3m", "cell": {"a": 6.257}, "sites": [["Sc", "4a", 0, 0, 0], ["Pd", "8c", 0.25, 0.25, 0.25], ["Cu", "4b", 0.5, 0.5, 0.5]]}}, "notes_on_the_results": {"notes": ["Another structure of this formula, one from Alexandria in space group P4/mmm, lies 74 meV per atom below the crystal. That structure has a formation energy of −0.714 eV per atom and 15.0 Å³ per atom, and is listed with 4 atoms in its primitive cell. On its own mesh of k-points, that structure's gap is zero in r²SCAN.", "No lower state came from starting with parallel or opposed spins."]}, "run_times": {"relaxation_and_ground_state": ["The learned potential PET-MAD, first guess at the structure, which DFT may not use (4 atoms): 6 s on 4 vCPUs (AMD EPYC).", "r²SCAN single point, 7 runs: from 3 s (4 atoms, 8×8×8 k-mesh, light settings) to 8 s (8 atoms, 256 k-points, spin-polarised, light settings) on 4 vCPUs (Intel Xeon), summing to 35 s.", "r²SCAN relaxation, 2 runs (4 atoms, 4 steps): 5 s (9×9×9 k-mesh) and 15 s (15×15×15 k-mesh) on 4 vCPUs (Intel Xeon).", "r²SCAN single point with band energies (4 atoms, 9×9×9 k-mesh, bands at 132 k-points): 7 s on 4 vCPUs (Intel Xeon).", "Together these used 4.5 vCPU-minutes."]}}